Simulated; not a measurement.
{"series": "Crystals in Pm-3m with 1 Pd and 1 X in the primitive cell: Hall coefficients", "what_changes": "the element X, and at times its site or the structure's type", "about": "These values are gathered from the members' own records, and the series may have further members that aren't given here. A pair of members is compared in the methods that have both. The methods disagree on it if two put it in opposite orders, each by more than any stated margin, and it's otherwise too close to tell if one is within that margin. Signs are counted likewise. A percentage is null where the mean size is within the margin. Agreement between methods doesn't show that they're right.", "quantities": [{"quantity": "the mean weak-field Hall coefficient at 295 K, for equal mean free paths, in 1e-10 m³/C", "methods_and_checks": ["Plane-wave PAW DFT, on perfect crystals at zero pressure, some of which may really be disordered, or stable only at another pressure or temperature. The main method is r²SCAN. Every method takes the main one's 0 K lattice. The transport is semiclassical, and the scattering isn't calculated: all states are assumed to have equal paths. The mean is a third of the Hall tensor's trace, and is negative for electrons. Our Hall coefficients missed their lab check, which was fixed beforehand for equal paths. In 15 nonmagnetic compounds at room temperature, two of them silicides and none an aluminide, the main method's differed from the measured ones by a median 59%, with one sign wrong, and 5 of 14 elements' signs were wrong too. For equal times the compounds' differed by 57%, with no sign wrong. With the phonons' own scattering they differed by 39%, with no sign wrong, in the 14 that gave a value. Most of the measurements are of films or were read off figures, and three doubtful ones were left out. Other studies of three of our worst misses, which we looked for only afterwards, differ from those used by up to tenfold and lie nearer to ours, so these figures may overstate our errors up to twofold."], "members": [{"member": "LiPd (Pm-3m)", "r²SCAN": -0.895, "PBEsol": 0.025, "LAK": -1.56, "HSE06": -1.57, "r²SCAN with spin–orbit coupling": -0.864}, {"member": "PdBe (Pm-3m)", "note": "Its lattice has imaginary harmonic phonons at 295 K in r²SCAN, PBEsol and RPBE, of up to 2.4i meV. Whether the real crystal keeps this structure wasn't calculated. The mean Hall coefficient's sign depends on the scattering: r²SCAN's for equal paths is the opposite of that for equal times, and so may be wrong.", "r²SCAN": -0.744, "PBEsol": -0.767, "LAK": -0.762, "HSE06": -1.04, "r²SCAN with spin–orbit coupling": -0.76}, {"member": "MgPd (Pm-3m)", "note": "Its lattice has imaginary harmonic phonons at 295 K in r²SCAN, PBEsol and RPBE, of up to 1.9i meV. Whether the real crystal keeps this structure wasn't calculated.", "r²SCAN": -0.558, "PBEsol": -0.573, "LAK": -0.559, "HSE06": -0.604, "r²SCAN with spin–orbit coupling": -0.622}, {"member": "PdAl (Pm-3m)", "r²SCAN": 0.66, "PBEsol": 0.645, "LAK": 0.672, "HSE06": 0.655, "r²SCAN with spin–orbit coupling": 0.649}, {"member": "CaPd (Pm-3m)", "note": "In r²SCAN its bands' parts of the mean Hall coefficient for equal paths nearly cancel, so unequal scattering could change even its sign.", "r²SCAN": -1.1, "PBEsol": -1.15, "LAK": -1.14, "HSE06": -1.31, "r²SCAN with spin–orbit coupling": -1.08}, {"member": "ScPd (Pm-3m)", "note": "In HSE06 the program warned of a possible lower state, with a gap or unpaired spins, though true metals can get that warning too. None was searched for.", "r²SCAN": -0.466, "PBEsol": -0.605, "LAK": -0.4, "HSE06": -0.403, "r²SCAN with spin–orbit coupling": -0.422}, {"member": "PdCu (Pm-3m)", "note": "The mean Hall coefficient's sign depends on the scattering: r²SCAN's for equal paths is the opposite of that for equal times and the phonons' own scattering in r²SCAN and RPBE, and so may be wrong.", "r²SCAN": 1.37, "PBEsol": 1.65, "LAK": 0.624, "HSE06": -0.545, "r²SCAN with spin–orbit coupling": 1.27}, {"member": "PdIn (Pm-3m)", "r²SCAN": 0.649, "PBEsol": 0.464, "LAK": 0.682, "HSE06": 0.67, "r²SCAN with spin–orbit coupling": 0.652}, {"member": "LuPd (Pm-3m)", "r²SCAN": -0.739, "PBEsol": -0.791, "LAK": -0.679, "HSE06": -0.74, "r²SCAN with spin–orbit coupling": -0.654}], "agreement": {"margin": 0.05, "all methods": {"on_each_member's_sign": {"agree": 7, "disagree": 1, "too_close_to_tell": 1}, "on_each_pair's_order": {"agree": 24, "disagree": 8, "too_close_to_tell": 4}}, "PBEsol against r²SCAN": {"on_each_member's_sign": {"agree": 8, "disagree": 0, "too_close_to_tell": 1}, "on_each_pair's_order": {"agree": 29, "disagree": 4, "too_close_to_tell": 3}, "mean_difference": 0.0801, "mean_absolute_difference_as_percent_of_the_mean_size": 23.4, "mean_absolute_difference_in_changes_between_members_as_percent_of_their_mean_size": 32.9}, "LAK against r²SCAN": {"on_each_member's_sign": {"agree": 9, "disagree": 0}, "on_each_pair's_order": {"agree": 31, "disagree": 2, "too_close_to_tell": 3}, "mean_difference": -0.144, "mean_absolute_difference_as_percent_of_the_mean_size": 22.9, "mean_absolute_difference_in_changes_between_members_as_percent_of_their_mean_size": 31.8}, "HSE06 against r²SCAN": {"on_each_member's_sign": {"agree": 8, "disagree": 1}, "on_each_pair's_order": {"agree": 30, "disagree": 4, "too_close_to_tell": 2}, "mean_difference": -0.34, "mean_absolute_difference_as_percent_of_the_mean_size": 45.0, "mean_absolute_difference_in_changes_between_members_as_percent_of_their_mean_size": 61.3}, "r²SCAN with spin–orbit coupling against r²SCAN": {"on_each_member's_sign": {"agree": 9, "disagree": 0}, "on_each_pair's_order": {"agree": 33, "disagree": 0, "too_close_to_tell": 3}, "mean_difference": -0.000889, "mean_absolute_difference_as_percent_of_the_mean_size": 5.2, "mean_absolute_difference_in_changes_between_members_as_percent_of_their_mean_size": 6.8}}}, {"quantity": "the mean weak-field Hall coefficient at 295 K, for equal relaxation times, in 1e-10 m³/C", "methods_and_checks": ["Plane-wave PAW DFT, on perfect crystals at zero pressure, some of which may really be disordered, or stable only at another pressure or temperature. The main method is r²SCAN. Every method takes the main one's 0 K lattice. The transport is semiclassical, and the scattering isn't calculated: all states are assumed to have equal times. The mean is a third of the Hall tensor's trace, and is negative for electrons. Our Hall coefficients missed their lab check, which was fixed beforehand for equal paths. In 15 nonmagnetic compounds at room temperature, two of them silicides and none an aluminide, the main method's differed from the measured ones by a median 59%, with one sign wrong, and 5 of 14 elements' signs were wrong too. For equal times the compounds' differed by 57%, with no sign wrong. With the phonons' own scattering they differed by 39%, with no sign wrong, in the 14 that gave a value. Most of the measurements are of films or were read off figures, and three doubtful ones were left out. Other studies of three of our worst misses, which we looked for only afterwards, differ from those used by up to tenfold and lie nearer to ours, so these figures may overstate our errors up to twofold."], "members": [{"member": "LiPd (Pm-3m)", "r²SCAN": -1.45, "PBEsol": -1.31, "LAK": -1.49, "HSE06": -1.49, "r²SCAN with spin–orbit coupling": -1.44}, {"member": "PdBe (Pm-3m)", "note": "Its lattice has imaginary harmonic phonons at 295 K in r²SCAN, PBEsol and RPBE, of up to 2.4i meV. Whether the real crystal keeps this structure wasn't calculated. The mean Hall coefficient's sign depends on the scattering: r²SCAN's for equal paths is the opposite of that for equal times, and so may be wrong.", "r²SCAN": 0.622, "PBEsol": 0.626, "LAK": 0.645, "HSE06": 0.6, "r²SCAN with spin–orbit coupling": 0.609}, {"member": "MgPd (Pm-3m)", "note": "Its lattice has imaginary harmonic phonons at 295 K in r²SCAN, PBEsol and RPBE, of up to 1.9i meV. Whether the real crystal keeps this structure wasn't calculated.", "r²SCAN": -0.17, "PBEsol": -0.169, "LAK": -0.06, "HSE06": -0.198, "r²SCAN with spin–orbit coupling": -0.322}, {"member": "PdAl (Pm-3m)", "r²SCAN": 0.46, "PBEsol": 0.443, "LAK": 0.475, "HSE06": 0.448, "r²SCAN with spin–orbit coupling": 0.459}, {"member": "CaPd (Pm-3m)", "note": "In r²SCAN its bands' parts of the mean Hall coefficient for equal paths nearly cancel, so unequal scattering could change even its sign.", "r²SCAN": -4.03, "PBEsol": -4.22, "LAK": -3.83, "HSE06": -3.38, "r²SCAN with spin–orbit coupling": -4.01}, {"member": "ScPd (Pm-3m)", "note": "In HSE06 the program warned of a possible lower state, with a gap or unpaired spins, though true metals can get that warning too. None was searched for.", "r²SCAN": -0.374, "PBEsol": -0.445, "LAK": -0.307, "HSE06": -0.329, "r²SCAN with spin–orbit coupling": -0.374}, {"member": "PdCu (Pm-3m)", "note": "The mean Hall coefficient's sign depends on the scattering: r²SCAN's for equal paths is the opposite of that for equal times and the phonons' own scattering in r²SCAN and RPBE, and so may be wrong.", "r²SCAN": -0.961, "PBEsol": -0.688, "LAK": -1.26, "HSE06": -1.2, "r²SCAN with spin–orbit coupling": -0.666}, {"member": "PdIn (Pm-3m)", "r²SCAN": 0.458, "PBEsol": 0.439, "LAK": 0.496, "HSE06": 0.45, "r²SCAN with spin–orbit coupling": 0.47}, {"member": "LuPd (Pm-3m)", "r²SCAN": -0.693, "PBEsol": -0.787, "LAK": -0.623, "HSE06": -0.702, "r²SCAN with spin–orbit coupling": -0.666}], "agreement": {"margin": 0.05, "all methods": {"on_each_member's_sign": {"agree": 9, "disagree": 0}, "on_each_pair's_order": {"agree": 34, "disagree": 1, "too_close_to_tell": 1}}, "PBEsol against r²SCAN": {"on_each_member's_sign": {"agree": 9, "disagree": 0}, "on_each_pair's_order": {"agree": 34, "disagree": 1, "too_close_to_tell": 1}, "mean_difference": 0.003, "mean_absolute_difference_as_percent_of_the_mean_size": 8.8, "mean_absolute_difference_in_changes_between_members_as_percent_of_their_mean_size": 9.8}, "LAK against r²SCAN": {"on_each_member's_sign": {"agree": 9, "disagree": 0}, "on_each_pair's_order": {"agree": 35, "disagree": 0, "too_close_to_tell": 1}, "mean_difference": 0.0204, "mean_absolute_difference_as_percent_of_the_mean_size": 9.4, "mean_absolute_difference_in_changes_between_members_as_percent_of_their_mean_size": 9.4}, "HSE06 against r²SCAN": {"on_each_member's_sign": {"agree": 9, "disagree": 0}, "on_each_pair's_order": {"agree": 35, "disagree": 0, "too_close_to_tell": 1}, "mean_difference": 0.0374, "mean_absolute_difference_as_percent_of_the_mean_size": 11.4, "mean_absolute_difference_in_changes_between_members_as_percent_of_their_mean_size": 13.9}, "r²SCAN with spin–orbit coupling against r²SCAN": {"on_each_member's_sign": {"agree": 9, "disagree": 0}, "on_each_pair's_order": {"agree": 34, "disagree": 0, "too_close_to_tell": 2}, "mean_difference": 0.022, "mean_absolute_difference_as_percent_of_the_mean_size": 5.7, "mean_absolute_difference_in_changes_between_members_as_percent_of_their_mean_size": 7.1}}}, {"quantity": "the mean weak-field Hall coefficient at 295 K, for the phonons' own scattering, in 1e-10 m³/C", "methods_and_checks": ["Plane-wave PAW DFT, on perfect crystals at zero pressure, some of which may really be disordered, or stable only at another pressure or temperature. The main method is r²SCAN. The linearised Boltzmann equation was solved at 295 K, at each functional's own 0 K lattice and without spin–orbit coupling, with harmonic phonons and their couplings from density-functional perturbation theory. It leaves out thermal expansion, anharmonicity, defects and all other scattering. The mean is a third of the Hall tensor's trace, and is negative for electrons. Our Hall coefficients missed their lab check, which was fixed beforehand for equal paths. In 15 nonmagnetic compounds at room temperature, two of them silicides and none an aluminide, the main method's differed from the measured ones by a median 59%, with one sign wrong, and 5 of 14 elements' signs were wrong too. For equal times the compounds' differed by 57%, with no sign wrong. With the phonons' own scattering they differed by 39%, with no sign wrong, in the 14 that gave a value. Most of the measurements are of films or were read off figures, and three doubtful ones were left out. Other studies of three of our worst misses, which we looked for only afterwards, differ from those used by up to tenfold and lie nearer to ours, so these figures may overstate our errors up to twofold."], "members": [{"member": "LiPd (Pm-3m)", "r²SCAN": -1.07, "PBEsol": -0.724, "RPBE": -1.23}, {"member": "PdBe (Pm-3m)", "note": "Its lattice has imaginary harmonic phonons at 295 K in r²SCAN, PBEsol and RPBE, of up to 2.4i meV. Whether the real crystal keeps this structure wasn't calculated. There's no value in r²SCAN, PBEsol and RPBE."}, {"member": "MgPd (Pm-3m)", "note": "Its lattice has imaginary harmonic phonons at 295 K in r²SCAN, PBEsol and RPBE, of up to 1.9i meV. Whether the real crystal keeps this structure wasn't calculated. There's no value in r²SCAN, PBEsol and RPBE."}, {"member": "PdAl (Pm-3m)", "note": "In PBEsol the program puts the Hall tensor's numerical error at over 5%.", "r²SCAN": 0.241, "PBEsol": 0.211, "RPBE": 0.27}, {"member": "CaPd (Pm-3m)", "r²SCAN": -2.89, "PBEsol": -3.04, "RPBE": -3.56}, {"member": "ScPd (Pm-3m)", "note": "In HSE06 the program warned of a possible lower state, with a gap or unpaired spins, though true metals can get that warning too. None was searched for. In RPBE the program warned that its phonons hadn't converged with their meshes.", "r²SCAN": -0.225, "PBEsol": -0.386, "RPBE": -0.348}, {"member": "PdCu (Pm-3m)", "note": "With the phonons' scattering, the methods disagree on the mean Hall coefficient's sign.", "r²SCAN": -0.432, "PBEsol": 0.132, "RPBE": -0.472}, {"member": "PdIn (Pm-3m)", "r²SCAN": 0.687, "PBEsol": 0.719, "RPBE": 0.498}, {"member": "LuPd (Pm-3m)", "note": "In PBEsol the program warned that its phonons hadn't converged with their meshes.", "r²SCAN": -0.662, "PBEsol": -0.814, "RPBE": -0.795}], "agreement": {"margin": 0.05, "all methods": {"on_each_member's_sign": {"agree": 6, "disagree": 1}, "on_each_pair's_order": {"agree": 19, "disagree": 2}}, "PBEsol against r²SCAN": {"on_each_member's_sign": {"agree": 6, "disagree": 1}, "on_each_pair's_order": {"agree": 19, "disagree": 2}, "mean_difference": 0.0641, "mean_absolute_difference_as_percent_of_the_mean_size": 23.1, "mean_absolute_difference_in_changes_between_members_as_percent_of_their_mean_size": 24.3}, "RPBE against r²SCAN": {"on_each_member's_sign": {"agree": 7, "disagree": 0}, "on_each_pair's_order": {"agree": 21, "disagree": 0}, "mean_difference": -0.184, "mean_absolute_difference_as_percent_of_the_mean_size": 21.7, "mean_absolute_difference_in_changes_between_members_as_percent_of_their_mean_size": 17.6}}}, {"quantity": "the transverse magnetoresistance at 295 K, in 10 T and for a path of 10 nm, in %", "methods_and_checks": ["Plane-wave PAW DFT, on perfect crystals at zero pressure, some of which may really be disordered, or stable only at another pressure or temperature. The main method is r²SCAN. Every method takes the main one's 0 K lattice. The transport is semiclassical, and the scattering isn't calculated: all states are assumed to have equal paths. It's a mean over three axes at right angles, and has no lab check."], "members": [{"member": "LiPd (Pm-3m)", "r²SCAN": 0.22, "PBEsol": 0.42, "LAK": 0.033, "HSE06": 0.032, "r²SCAN with spin–orbit coupling": 0.23}, {"member": "PdBe (Pm-3m)", "note": "Its lattice has imaginary harmonic phonons at 295 K in r²SCAN, PBEsol and RPBE, of up to 2.4i meV. Whether the real crystal keeps this structure wasn't calculated.", "r²SCAN": 0.71, "PBEsol": 0.73, "LAK": 0.67, "HSE06": 0.83, "r²SCAN with spin–orbit coupling": 0.69}, {"member": "MgPd (Pm-3m)", "note": "Its lattice has imaginary harmonic phonons at 295 K in r²SCAN, PBEsol and RPBE, of up to 1.9i meV. Whether the real crystal keeps this structure wasn't calculated.", "r²SCAN": 1.8, "PBEsol": 1.8, "LAK": 1.5, "HSE06": 1.7, "r²SCAN with spin–orbit coupling": 1.6}, {"member": "PdAl (Pm-3m)", "r²SCAN": 0.61, "PBEsol": 0.65, "LAK": 0.67, "HSE06": 0.65, "r²SCAN with spin–orbit coupling": 0.5}, {"member": "CaPd (Pm-3m)", "r²SCAN": 1.1, "PBEsol": 1.1, "LAK": 1.1, "HSE06": 0.94, "r²SCAN with spin–orbit coupling": 1.1}, {"member": "ScPd (Pm-3m)", "note": "In HSE06 the program warned of a possible lower state, with a gap or unpaired spins, though true metals can get that warning too. None was searched for.", "r²SCAN": 0.47, "PBEsol": 0.51, "LAK": 0.46, "HSE06": 0.46, "r²SCAN with spin–orbit coupling": 0.36}, {"member": "PdCu (Pm-3m)", "r²SCAN": 1.4, "PBEsol": 1.8, "LAK": 0.87, "HSE06": 0.2, "r²SCAN with spin–orbit coupling": 1.1}, {"member": "PdIn (Pm-3m)", "r²SCAN": 0.52, "PBEsol": 0.51, "LAK": 0.51, "HSE06": 0.49, "r²SCAN with spin–orbit coupling": 0.51}, {"member": "LuPd (Pm-3m)", "r²SCAN": 0.54, "PBEsol": 0.53, "LAK": 0.51, "HSE06": 0.52, "r²SCAN with spin–orbit coupling": 0.36}], "agreement": {"margin": 0.01, "all methods": {"on_each_member's_sign": {"agree": 9, "disagree": 0}, "on_each_pair's_order": {"agree": 24, "disagree": 7, "too_close_to_tell": 5}}, "PBEsol against r²SCAN": {"on_each_member's_sign": {"agree": 9, "disagree": 0}, "on_each_pair's_order": {"agree": 34, "disagree": 0, "too_close_to_tell": 2}, "mean_difference": 0.0756, "mean_absolute_difference_as_percent_of_the_mean_size": 9.8, "mean_absolute_difference_in_changes_between_members_as_percent_of_their_mean_size": 22.9}, "LAK against r²SCAN": {"on_each_member's_sign": {"agree": 9, "disagree": 0}, "on_each_pair's_order": {"agree": 33, "disagree": 1, "too_close_to_tell": 2}, "mean_difference": -0.116, "mean_absolute_difference_as_percent_of_the_mean_size": 15.8, "mean_absolute_difference_in_changes_between_members_as_percent_of_their_mean_size": 34.9}, "HSE06 against r²SCAN": {"on_each_member's_sign": {"agree": 9, "disagree": 0}, "on_each_pair's_order": {"agree": 30, "disagree": 6}, "mean_difference": -0.172, "mean_absolute_difference_as_percent_of_the_mean_size": 25.3, "mean_absolute_difference_in_changes_between_members_as_percent_of_their_mean_size": 60.8}, "r²SCAN with spin–orbit coupling against r²SCAN": {"on_each_member's_sign": {"agree": 9, "disagree": 0}, "on_each_pair's_order": {"agree": 32, "disagree": 1, "too_close_to_tell": 3}, "mean_difference": -0.102, "mean_absolute_difference_as_percent_of_the_mean_size": 12.8, "mean_absolute_difference_in_changes_between_members_as_percent_of_their_mean_size": 21.7}}}]}